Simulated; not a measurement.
{"guest": "Hf", "face": "CoSi₂(111)", "about": "Hf in place of Si, from the face inwards. That bears on whether it gathers at the face of a growing film of CoSi2, or is buried in it. The face was cut from the crystal with a = 5.35 Å, with Si outermost. ", "method": "Plane-wave PAW DFT in VASP 6.6.1, with its usual datasets at 450 eV. rev-vdW-DF2 made the structures, from the proposals of the learned potential PET-MAD. RPBE, BEEF-vdW and r²SCAN+rVV10 are single points on those, with all lengths scaled to each one's own lattice. The face is an ideal one, in a small cell with no other defect, and energies are electronic unless they say otherwise. The slab is Co16Si32, 10.7 Å thick with its lowest 12 atoms held, in a cell of 0.50 nm² by 24.3 Å. Its k-mesh is 3×3 for structures and 5×5 for energies, which are extrapolated from a Gaussian smearing of 0.2 eV, and have a dipole correction. The slab's runs have no spin, and each state was tested for a magnet from one start in rev-vdW-DF2. Against rev-vdW-DF2's, lengths are +0.7% in RPBE, +0.2% in BEEF-vdW, -0.7% in r²SCAN+rVV10. The guest is counted from solid Hf, and the atom that it replaces from solid Si, which needn't be in equilibrium with this compound.", "search": "One Si atom was replaced in each of 4 of its planes. At each site, PET-MAD relaxed 32 starts up to 1.5 Å off the site, and DFT the lowest one or two that stayed within 2.4 Å of it and left the other atoms on theirs. Any structure in which whole planes of the film had slid was set aside, even if lower, since these values are for the unfaulted film. The guest may be lower between the atoms, on top of the face, or where a neighbour has filled the site, none of which is sought here, and nor is any barrier.", "known_errors": ["Our check against measurements, mostly quoted ones, had only lone atoms in pure metals, with no halogen and only two on a lattice site. It added the interstitials' zero-point energies. For the deepest H's energy against the enthalpy of solution in the bulk, in 14 cases (H), rev-vdW-DF2 was off by a mean 0.11 eV (24% of their mean size), and by 21% in the changes between them, which met our mark. The first figure is 42% in RPBE, 52% in BEEF-vdW and 23% in r²SCAN+rVV10. For the face's state against the deepest, beside the enthalpy of segregation, in 15 cases (C, S, Si and H), rev-vdW-DF2 was off by a mean 0.29 eV (23% of their mean size), and by 56% in the changes between them, which missed our mark. The first figure is 25% in RPBE, 25% in BEEF-vdW and 30% in r²SCAN+rVV10. Those on a lattice site were off by 0.70 eV (50%) and 0.75 eV (79%), against measurements that we had marked beforehand as weak.", "In random samples, the differences between a case's states and tops moved by a mean 0.01 eV (1% of their mean size) and at most 0.10 eV, in 174 cases, with two more k-points each way in rev-vdW-DF2. Lone atoms' formation energies then moved by a mean 0.01 eV (1% of their mean size) and at most 0.14 eV, in 171 cases. The Bader charges' grid wasn't tested.", "Our DFT code, a second code with its own datasets, differed on the energies between states and tops by a mean 0.02 eV (1% of their mean size) and at most 0.14 eV, in 122 cases, and in r²SCAN+rVV10 by a mean 0.02 eV (1% of their mean size) and at most 0.15 eV, in 122 cases. It didn't repeat the formation energies.", "On lattice sites, a larger slab moved those differences in rev-vdW-DF2 by a mean 0.11 eV (13% of their mean size) and at most 0.53 eV, in 18 cases, and the formation energies by a mean 0.09 eV (5% of their mean size) and at most 0.59 eV, in 20 cases.", "Between the atoms, a larger slab moved those differences in rev-vdW-DF2 by a mean 0.08 eV (4% of their mean size) and at most 0.37 eV, in 9 cases, and the formation energies by a mean 0.05 eV (4% of their mean size) and at most 0.20 eV, in 9 cases.", "With three times the starts, on the same potential, 1 of 119 states and 1 of 15 tops were new or over 0.05 eV lower."], "sites": [{"site_under_the_outermost_atoms_Å": 0.0, "the_guest_lies": "in the site", "formation_energy_eV": {"rev-vdW-DF2": 0.26, "RPBE": 0.28, "BEEF-vdW": 0.31, "r²SCAN+rVV10": 0.24, "range": "0.07 eV, 26% of their mean size", "signs": "agree"}, "energy_over_that_at_6.1_Å_eV": {"rev-vdW-DF2": -0.11, "RPBE": -0.15, "BEEF-vdW": -0.14, "r²SCAN+rVV10": -0.36, "range": "0.25 eV, 132% of their mean size", "signs": "agree"}, "in_rev-vdW-DF2": {"move_off_the_site_Å": 0.37, "height_over_the_clean_face's_outermost_atoms_Å": 0.37, "nearest_neighbours_Å": {"Co": [2.44, 2.44, 2.44], "Si": [2.84, 2.84, 2.84]}, "bader_charge_e": 1.26, "largest_move_of_a_film_atom_Å": 0.02, "it_and_its_neighbours_Å": "Hf 0.00 0.00 0.37; Co 1.91 1.10 -0.68; Co -1.91 1.10 -0.68; Co 0.00 -2.20 -0.68; Si 0.00 2.17 -1.46; Si 1.88 -1.08 -1.46; Si -1.88 -1.08 -1.46"}}, {"site_under_the_outermost_atoms_Å": 1.5, "the_guest_lies": "in the site", "formation_energy_eV": {"rev-vdW-DF2": 0.29, "RPBE": 0.4, "BEEF-vdW": 0.4, "r²SCAN+rVV10": 0.47, "range": "0.18 eV, 46% of their mean size", "signs": "agree"}, "energy_over_that_at_6.1_Å_eV": {"rev-vdW-DF2": -0.07, "RPBE": -0.02, "BEEF-vdW": -0.05, "r²SCAN+rVV10": -0.12, "range": "0.10 eV, of values near zero", "signs": "too near zero to tell"}, "in_rev-vdW-DF2": {"move_off_the_site_Å": 0.26, "height_over_the_clean_face's_outermost_atoms_Å": -1.21, "nearest_neighbours_Å": {"Co": [2.44, 2.44, 2.44, 2.54], "Si": [2.66, 2.66, 2.66, 2.82, 2.82, 2.82]}, "bader_charge_e": 1.35, "largest_move_of_a_film_atom_Å": 0.44, "it_and_its_neighbours_Å": "Hf 0.00 0.00 -1.21; Co -2.03 -1.17 -0.55; Co 0.00 2.35 -0.55; Co 2.03 -1.17 -0.55; Co 0.00 0.00 -3.74; Si 0.00 -2.31 0.11; Si -2.00 1.15 0.11; Si 2.00 1.15 0.11; Si -1.91 -1.10 -2.96; Si 0.00 2.21 -2.96; Si 1.91 -1.10 -2.96"}}, {"site_under_the_outermost_atoms_Å": 4.5, "the_guest_lies": "in the site", "formation_energy_eV": {"rev-vdW-DF2": 0.36, "RPBE": 0.41, "BEEF-vdW": 0.43, "r²SCAN+rVV10": 0.59, "range": "0.23 eV, 51% of their mean size", "signs": "agree"}, "energy_over_that_at_6.1_Å_eV": {"rev-vdW-DF2": -0.01, "RPBE": -0.01, "BEEF-vdW": -0.02, "r²SCAN+rVV10": 0.0, "range": "0.02 eV, of values near zero", "signs": "too near zero to tell"}, "in_rev-vdW-DF2": {"move_off_the_site_Å": 0.16, "height_over_the_clean_face's_outermost_atoms_Å": -4.37, "nearest_neighbours_Å": {"Co": [2.46, 2.46, 2.46, 2.48], "Si": [2.75, 2.75, 2.75, 2.77, 2.77, 2.77]}, "bader_charge_e": 1.38, "largest_move_of_a_film_atom_Å": 0.42, "it_and_its_neighbours_Å": "Hf 0.00 0.00 -4.37; Co 0.00 2.34 -3.62; Co -2.02 -1.17 -3.62; Co 2.02 -1.17 -3.62; Co 0.00 0.00 -6.85; Si 1.95 1.13 -2.80; Si -1.95 1.13 -2.80; Si 0.00 -2.25 -2.80; Si 1.91 -1.10 -6.04; Si -1.91 -1.10 -6.04; Si 0.00 2.21 -6.04"}}, {"site_under_the_outermost_atoms_Å": 6.1, "the_guest_lies": "in the site", "formation_energy_eV": {"rev-vdW-DF2": 0.36, "RPBE": 0.43, "BEEF-vdW": 0.45, "r²SCAN+rVV10": 0.6, "range": "0.24 eV, 52% of their mean size", "signs": "agree"}, "in_rev-vdW-DF2": {"move_off_the_site_Å": 0.03, "height_over_the_clean_face's_outermost_atoms_Å": -6.06, "nearest_neighbours_Å": {"Co": [2.42, 2.42, 2.42, 2.49], "Si": [2.76, 2.76, 2.76, 2.76, 2.76, 2.76]}, "bader_charge_e": 1.37, "largest_move_of_a_film_atom_Å": 0.23, "it_and_its_neighbours_Å": "Hf 0.00 0.00 -6.06; Co -1.99 1.15 -6.81; Co 1.99 1.15 -6.81; Co 0.00 -2.30 -6.81; Co 0.00 0.00 -3.57; Si 0.00 2.25 -7.66; Si -1.95 -1.12 -7.66; Si 1.95 -1.12 -7.66; Si 0.00 -2.20 -4.39; Si 1.91 1.10 -4.39; Si -1.91 1.10 -4.39"}}], "run_times": ["rev-vdW-DF2 single points on a crystal at several volumes in VASP, 3 runs (2 to 3 atoms): 280 to 395 s each on 16 vCPUs (AMD EPYC, Intel Xeon).", "RPBE single points on a crystal at several volumes in VASP, 3 runs (2 to 3 atoms): 23 to 37 s each on 16 vCPUs (AMD EPYC).", "BEEF-vdW single points on a crystal at several volumes in VASP, 3 runs (2 to 3 atoms): 395 to 448 s each on 16 vCPUs (AMD EPYC).", "r²SCAN+rVV10 single points on a crystal at several volumes in VASP, 3 runs (2 to 3 atoms): 148 to 367 s each on 16 vCPUs (AMD EPYC, Intel Xeon).", "a search with the learned potential PET-MAD, 5 runs (48 atoms): 47 to 88 s each on 16 vCPUs (AMD EPYC).", "rev-vdW-DF2 relaxation of a slab in VASP, with the learned potential PET-MAD choosing the steps, 6 runs (48 atoms): 300 to 553 s each on 16 vCPUs (AMD EPYC, Intel Xeon).", "rev-vdW-DF2 single point on a slab in VASP, with Bader's charges by critic2, 5 runs (48 atoms): 284 to 617 s each on 16 vCPUs (AMD EPYC, Intel Xeon).", "RPBE, BEEF-vdW and r²SCAN+rVV10 single points on a slab in VASP, 5 runs (48 atoms): 1,299 to 2,350 s each on 16 vCPUs (AMD EPYC, Intel Xeon).", "rev-vdW-DF2 test for spin in VASP, 5 runs (48 atoms): 494 to 755 s each on 16 vCPUs (AMD EPYC, Intel Xeon)."]}